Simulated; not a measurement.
{"formula": "Mg3(PO4)2", "space_group": "P2_1/c", "property": "Bader charges", "method": {"name": "r²SCAN, with Bader's analysis of the density", "program": "our DFT code", "known_error": "In our tests on over 100 crystals, our DFT code's and VASP's mean charges of an element differed by 0.01 e in the median, and by about 0.3 e at most, in perchlorates, where our DFT code's match a calculation with all the electrons."}, "notes": ["A Bader charge is not an oxidation state: in a salt it's usually smaller, and in an alloy it also counts how the atoms share the space.", "Our own script averages the atoms' charges, and gives any maximum of the density on a bond between two like atoms of a non-metal or metalloid to those atoms.", "The remaining notes are on the crystal's structure and ground state.", "The gap in r²SCAN is typically 20 to 30% too narrow, by our tests."], "structure": {"cell": {"a": 5.899, "b": 4.735, "c": 10.198, "beta": 90.6}, "sites": [["Mg", "2a", 0, 0, 0], ["Mg", "4e", 0.2614, 0.0121, 0.7228], ["P", "4e", 0.2444, 0.5756, 0.903], ["O", "4e", 0.033, 0.7306, 0.8384], ["O", "4e", 0.2249, 0.2454, 0.3957], ["O", "4e", 0.2437, 0.6876, 0.0445], ["O", "4e", 0.442, 0.6911, 0.8231]], "relaxed_in": "r²SCAN", "starting_structure": "a calculated one from the Materials Project"}, "values": {"mean_charges_e": {"Mg": 1.78, "P": 3.87, "O": -1.63}, "mean_basin_volumes_Å3": {"Mg": 4.8, "P": 2.7, "O": 15.3}}, "ground_state": {"method": "r²SCAN", "program": "our DFT code", "energy_above_hull_meV_per_atom": 0, "magnetic_order": "none"}, "run_times": {"this_property": ["Our DFT code, r²SCAN single point with Bader charges (26 atoms, 128 k-points): 16 s on 16 vCPUs (AMD EPYC)."]}}